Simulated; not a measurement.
{"formula": "K4ZnAs2", "space_group": "R-3m", "property": "point defect", "of": {"defect": "Zn on As's site"}, "method": {"name": "HSE06 supercell at one k-point, with the atoms held where r²SCAN+rVV10 left them after a search in PBEsol, and corrected for its size", "program": "VASP 6.6.1, with our DFT code for the band gap and the permittivities, and pydefect 0.10.1 for the correction"}, "notes": ["Charges from +3 to −3 were calculated, in a supercell of 56 atoms whose images lie 11.4 Å apart. There, at one mean-value k-point, away from Γ, VASP relaxed 20 defect structures with PBEsol, and then, with r²SCAN+rVV10, the best at each charge that the defect held. A relaxation stops, often at its first step in the second functional, once it is predicted to gain under 4 meV more in the first or 8 meV in the second, and that gain is counted. One that runs out of steps may have up to 50 meV left. The size correction (after Kumagai and Oba) uses a static permittivity of 6.4 to 10.3 by axis.", "Only the nearest neighbours are listed, so longer bonds may be left out.", "The remaining notes are on the crystal's structure and ground state.", "The gap in r²SCAN+rVV10 is typically 20 to 30% too narrow, by our tests."], "caution": "Some of these results are doubtful; see the notes after them.", "values": {"host_band_gap_eV": 1.43, "stable_charges": [1, 0], "transition_levels": [{"charges": "+1/0", "above_valence_band_eV": 0.83, "below_conduction_band_eV": 0.6}]}, "structure": {"cell": {"a": 5.69, "c": 26.706}, "sites": [["K", "6c", 0, 0, 0.2085], ["K", "6c", 0, 0, 0.3829], ["Zn", "3a", 0, 0, 0], ["As", "6c", 0, 0, 0.0854]], "relaxed_in": "r²SCAN+rVV10", "starting_structure": "a measured one from the Crystallography Open Database"}, "ground_state": {"method": "r²SCAN+rVV10", "program": "our DFT code", "energy_above_hull_meV_per_atom": 0, "magnetic_order": "none"}, "notes_on_the_results": {"notes": ["VASP then ran HSE06 on four of the defect's structures and on the perfect cell, with the atoms held. Those are the states that were stable in r²SCAN or might become so, and the hybrid hasn't tested any other charge. The valence-band top is the perfect cell's highest level, moved by r²SCAN's step from its k-point to the true top, and the gap of 1.4 eV is HSE06's by our DFT code.", "As the Fermi level rises through the gap, the defect's charge goes from +1 to 0. (+1/0) lies 0.83 eV above the valence-band top and 0.60 eV below the conduction-band bottom. No negative state was found to be stable in the gap (though the crossing (0/−1) lies only 0.24 eV inside the conduction band).", "Counting from the valence-band top, the study from r²SCAN+rVV10's energies, in the same gap, has (+1/0) at 0.69 eV.", "At a charge of 0, with one unpaired electron and 54% of the atoms' spin on one Zn, two K and one As, it has 1 Zn at 2.47 Å and 3 K at 3.37 to 3.48 Å, where As had 1 Zn at 2.28 Å and 3 K at 3.29 to 3.45 Å. At a charge of +1, it has 1 Zn at 2.54 Å and 4 K at 3.45 to 3.59 Å, where As had 1 Zn at 2.28 Å and 4 K at 3.29 to 3.45 Å.", "In r²SCAN another spin lay about as low at a charge of +1 and 0. The hybrid wasn't run with that spin, so such a charge may be more stable than it seems here."], "on_the_method": {"known_error": "This sort of defect wasn't checked systematically, but donors' levels deeper than 0.1 eV were 0.3 eV from measured ones on average, and anion vacancies' 0.5 eV."}}, "run_times": {"this_property": ["Our DFT code, r²SCAN single point, 2 runs (7 atoms): 5 s (32 k-points) and 8 s (196 k-points) on 4 vCPUs (AMD EPYC).", "Our DFT code, r²SCAN single point with band energies, 3 runs (7 atoms, 32 k-points): from 6 s (bands at 12 k-points) to 10 s (bands at 47 k-points) on 4 vCPUs (AMD EPYC), summing to 23 s.", "Our DFT code, HSE06 single point (7 atoms, 64 k-points): 46 s on 16 vCPUs (AMD EPYC).", "Our DFT code, r²SCAN single point with band energies (7 atoms, 108 k-points, bands at 4 k-points): 6 s on 4 vCPUs (AMD EPYC).", "Our DFT code, r²SCAN DFPT Γ-point phonons, permittivity and Born charges with their ground state (7 atoms, 108 k-points, further k-points of its own for the field's response): 30 s on 16 vCPUs (AMD EPYC).", "pydefect, finite-size charge corrections, 26 runs: 2 to 3 s each on 4 vCPUs, summing to 57 s.", "Its runs, timed or not, include those on the perfect crystal, and the semilocal search for the defect's structures."]}}